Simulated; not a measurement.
{"formula": "BaTe", "space_group": "P6_3/mmc", "property": "point defect", "of": {"defect": "Te vacancy"}, "method": {"name": "DD-RSH-CAM supercell at one k-point, with the atoms held where r²SCAN+rVV10 left them after a search in PBEsol, and corrected for its size", "program": "VASP 6.6.1, with our DFT code for the band gap and the permittivities, and pydefect 0.10.1 for the correction", "known_error": "Seven anion vacancies' levels were 0.2 eV from measured ones on average."}, "notes": ["Charges from +2 to 0 were calculated, in a supercell of 48 atoms whose images lie 9.6 Å apart. There, at one mean-value k-point, away from Γ, VASP relaxed six defect structures with PBEsol, and then, with r²SCAN+rVV10, the best at each charge that the defect held. A relaxation stops, often at its first step in the second functional, once it is predicted to gain under 4 meV more in the first or 8 meV in the second, and that gain is counted. One that runs out of steps may have up to 50 meV left. The size correction (after Kumagai and Oba) uses a static permittivity of 9.3 to 13.2 by axis.", "The exact exchange is cut off at 7.9 Å, the radius of a sphere of the supercell's volume, but the nearest images lie only 9.6 Å apart. A bond's or an ion's electrons spread over an Å or two, so they partly exchange with their own copies, which lowers the valence band, and can put a level in DD-RSH-CAM too high in the gap by perhaps 0.2 eV.", "The remaining notes are on the crystal's structure and ground state.", "The gap in r²SCAN+rVV10 is typically 20 to 30% too narrow, by our tests."], "caution": "Some of these results are doubtful; see the notes after them.", "structure": {"cell": {"a": 4.803, "c": 8.586}, "sites": [["Ba", "2c", "1/3", "2/3", 0.25], ["Te", "2a", 0, 0, 0]], "relaxed_in": "r²SCAN+rVV10", "starting_structure": "a calculated one from the Alexandria database"}, "values": {"stable_charges": null, "transition_levels": null}, "ground_state": {"method": "r²SCAN+rVV10", "program": "our DFT code", "energy_above_hull_meV_per_atom": 79, "magnetic_order": "none"}, "notes_on_the_results": {"notes": ["VASP then ran DD-RSH-CAM on three of the defect's structures and on the perfect cell, with the atoms held. Those are the states that were stable in r²SCAN or might become so, and the hybrid hasn't tested any other charge. The valence-band top is the perfect cell's highest level, moved by r²SCAN's step from its k-point to the true top, and the gap of 2.4 eV is DD-RSH-CAM's by our DFT code. These values leave out spin–orbit coupling, which narrows the ground state's gap by 0.09 eV. DD-RSH-CAM's share of exact exchange falls from 100% at short range to 18% at long range, which is the inverse of the crystal's electronic permittivity, and is half way between at 0.4 Å.", "Its levels in DD-RSH-CAM aren't settled, since the exact exchange reaches too far for a supercell of this shape.", "Counting from the valence-band top, the study from r²SCAN+rVV10's energies, in HSE06's gap of 2.0 eV, has (+2/+1) at 0.92 eV; (+1/0) at 1.88 eV. That puts (+2/+1) 1.09 eV and (+1/0) 0.13 eV below HSE06's conduction-band bottom.", "These further numbers aren't settled. By DD-RSH-CAM's own states, at +2, +1 and 0, (+2/+1) lies 1.09 eV below the conduction-band bottom, and (+1/0) lies 0.27 eV below the conduction-band bottom.", "The remaining notes are on the crystal's structure and ground state.", "The crystal lies 79 meV per atom above another structure of this formula, a measured one (COD 9008602) in space group Fm-3m."]}, "run_times": {"this_property": ["Our DFT code, r²SCAN DFPT permittivity and Born charges with their ground state (4 atoms, 144 k-points, 405-point k-mesh for the density and further k-points of its own for the field's response): 76 s on 4 vCPUs (Intel Xeon).", "Our DFT code, RPA@r²SCAN dielectric matrix at one q-point with its ground state (4 atoms, 4 k-points, 716 empty bands, 150 eV screening cutoff): 8 s on 16 vCPUs (Intel Xeon).", "Our DFT code, DD-RSH-CAM single point (4 atoms, 75 k-points): 21 s on 16 vCPUs (Intel Xeon).", "Our DFT code, DD-RSH-CAM's screened stand-in single point with band energies (4 atoms, 75 k-points, bands at 1 k-point): 12 s on 16 vCPUs (AMD EPYC).", "Our DFT code, r²SCAN single point, 2 runs (4 atoms): 4 s (75 k-points) and 5 s (320 k-points) on 4 vCPUs (AMD EPYC).", "Our DFT code, r²SCAN single point with band energies, 3 runs (4 atoms): from 5 s (75 k-points, bands at 19 k-points) to 7 s (144 k-points, bands at 4 k-points) on 4 vCPUs, summing to 19 s.", "Our DFT code, HSE06 single point with band energies (4 atoms, 75 k-points, bands at 1 k-point): 20 s on 16 vCPUs (Intel Xeon).", "Our DFT code, r²SCAN DFPT Γ-point phonons, permittivity and Born charges with their ground state (4 atoms, 144 k-points, 405-point k-mesh for the density and further k-points of its own for the field's response): 99 s on 4 vCPUs (Intel Xeon).", "pydefect, finite-size charge corrections, 8 runs: 2 to 3 s each on 4 vCPUs, summing to 18 s.", "Its runs, timed or not, include those on the perfect crystal, and the semilocal search for the defect's structures."]}}